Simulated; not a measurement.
{"series": "Al0.67Sc0.33N with 3n Hf on cation sites and n cation vacancies, in a cell of 48 formula units, stress-free", "what_changes": "the number n", "about": "These values are gathered from the members' own records, and the series may have further members that aren't given here. A pair of members is compared in the methods that have both. The methods disagree on it if two put it in opposite orders, each by more than any stated margin, and it's otherwise too close to tell if one is within that margin. Signs are counted likewise. A percentage is null where the mean size is within the margin. Agreement between methods doesn't show that they're right.", "quantities": [{"quantity": "the rock salt phase's energy over the wurtzite phase's, in meV per formula unit", "methods_and_checks": ["DFT, from structures that the learned potential PET-MAD proposed. Each semilocal functional has its own relaxations, and any other method is a single point on those of r²SCAN+rVV10. Rock salt's cations are always quasi-random. The nearest checks against measurements follow, for r²SCAN+rVV10. The dopant's share past which rock salt is lower than wurtzite, against where it first appears in films: 33% off on 4 values (mark 25%). This missed our marks. It's 49% against 35 to 40% in AlScN, 37% against 58% in ZnMgO, and 19% against 30% in AlCrN."], "members": [{"member": "n = 0 (Al32Sc16N48)", "r²SCAN+rVV10": 101.9, "r²SCAN": 147.4, "PBEsol": 26.4, "LDA": 3.3, "HSE06": 109.0}, {"member": "n = 1 (Al28Sc16Hf3N48)", "r²SCAN+rVV10": 51.9, "r²SCAN": 97.1, "PBEsol": -13.1, "LDA": -35.5, "HSE06": 64.6}, {"member": "n = 2 (Al24Sc16Hf6N48)", "r²SCAN+rVV10": 17.7, "r²SCAN": 61.6, "PBEsol": -36.3, "LDA": -57.2, "HSE06": 36.8}, {"member": "n = 3 (Al20Sc16Hf9N48)", "note": "The wurtzite phase isn't kept in PBEsol and LDA.", "r²SCAN+rVV10": -61.4, "r²SCAN": -20.4, "HSE06": -36.7}], "agreement": {"margin": 2.0, "all methods": {"on_each_member's_sign": {"agree": 2, "disagree": 2}, "on_each_pair's_order": {"agree": 6, "disagree": 0}}, "r²SCAN against r²SCAN+rVV10": {"on_each_member's_sign": {"agree": 4, "disagree": 0}, "on_each_pair's_order": {"agree": 6, "disagree": 0}, "mean_difference": 43.9, "mean_absolute_difference_as_percent_of_the_mean_size": 75.4, "mean_absolute_difference_in_changes_between_members_as_percent_of_their_mean_size": 2.8}, "HSE06 against r²SCAN+rVV10": {"on_each_member's_sign": {"agree": 4, "disagree": 0}, "on_each_pair's_order": {"agree": 6, "disagree": 0}, "mean_difference": 15.9, "mean_absolute_difference_as_percent_of_the_mean_size": 27.3, "mean_absolute_difference_in_changes_between_members_as_percent_of_their_mean_size": 11.3}, "PBEsol against r²SCAN+rVV10": {"on_each_member's_sign": {"agree": 1, "disagree": 2}, "on_each_pair's_order": {"agree": 3, "disagree": 0}, "mean_difference": -64.8, "mean_absolute_difference_as_percent_of_the_mean_size": 113.4, "mean_absolute_difference_in_changes_between_members_as_percent_of_their_mean_size": 25.5}, "LDA against r²SCAN+rVV10": {"on_each_member's_sign": {"agree": 1, "disagree": 2}, "on_each_pair's_order": {"agree": 3, "disagree": 0}, "mean_difference": -87.0, "mean_absolute_difference_as_percent_of_the_mean_size": 152.1, "mean_absolute_difference_in_changes_between_members_as_percent_of_their_mean_size": 28.1}}}, {"quantity": "the wurtzite phase's gap, in eV", "methods_and_checks": ["DFT, from structures that the learned potential PET-MAD proposed. Each semilocal functional has its own relaxations, and any other method is a single point on those of r²SCAN+rVV10. The gap counts a defect's level. The nearest checks against measurements follow. The HSE06 gap, against AlScN, AlBN, AlYN and ZnMgO films: 12% off on 13 values (mark 10%); the changes are 39% off; 7 of 8 go the right way. This missed our marks."], "members": [{"member": "n = 0 (Al32Sc16N48)", "r²SCAN+rVV10": 3.7, "r²SCAN": 3.75, "PBEsol": 3.19, "LDA": 3.14, "HSE06": 4.58}, {"member": "n = 1 (Al28Sc16Hf3N48)", "r²SCAN+rVV10": 2.9, "r²SCAN": 2.92, "PBEsol": 2.53, "LDA": 2.51, "HSE06": 3.68}, {"member": "n = 2 (Al24Sc16Hf6N48)", "r²SCAN+rVV10": 2.63, "r²SCAN": 2.71, "PBEsol": 2.02, "LDA": 1.88, "HSE06": 3.4}, {"member": "n = 3 (Al20Sc16Hf9N48)", "note": "The wurtzite phase isn't kept in PBEsol and LDA.", "r²SCAN+rVV10": 2.05, "r²SCAN": 2.16, "HSE06": 2.8}], "agreement": {"margin": 0.03, "all methods": {"on_each_member's_sign": {"agree": 4, "disagree": 0}, "on_each_pair's_order": {"agree": 6, "disagree": 0}}, "r²SCAN against r²SCAN+rVV10": {"on_each_member's_sign": {"agree": 4, "disagree": 0}, "on_each_pair's_order": {"agree": 6, "disagree": 0}, "mean_difference": 0.065, "mean_absolute_difference_as_percent_of_the_mean_size": 2.3, "mean_absolute_difference_in_changes_between_members_as_percent_of_their_mean_size": 5.7}, "HSE06 against r²SCAN+rVV10": {"on_each_member's_sign": {"agree": 4, "disagree": 0}, "on_each_pair's_order": {"agree": 6, "disagree": 0}, "mean_difference": 0.795, "mean_absolute_difference_as_percent_of_the_mean_size": 28.2, "mean_absolute_difference_in_changes_between_members_as_percent_of_their_mean_size": 7.7}, "PBEsol against r²SCAN+rVV10": {"on_each_member's_sign": {"agree": 3, "disagree": 0}, "on_each_pair's_order": {"agree": 3, "disagree": 0}, "mean_difference": -0.497, "mean_absolute_difference_as_percent_of_the_mean_size": 16.1, "mean_absolute_difference_in_changes_between_members_as_percent_of_their_mean_size": 22.4}, "LDA against r²SCAN+rVV10": {"on_each_member's_sign": {"agree": 3, "disagree": 0}, "on_each_pair's_order": {"agree": 3, "disagree": 0}, "mean_difference": -0.567, "mean_absolute_difference_as_percent_of_the_mean_size": 18.4, "mean_absolute_difference_in_changes_between_members_as_percent_of_their_mean_size": 33.6}}}, {"quantity": "the barrier to uniform reversal by the layered hexagonal structure, in meV per formula unit", "methods_and_checks": ["DFT, from structures that the learned potential PET-MAD proposed. Each semilocal functional has its own relaxations, and any other method is a single point on those of r²SCAN+rVV10. A barrier is its top over the starting state, so it leaves out the larger climb from any lower structure on the way. Barriers have no measured values. The nearest checks against measurements follow, for r²SCAN+rVV10. The steepest slope of a uniform reversal's energy against its polarisation, in stress-free cells, against alloy films' coercive fields: 4.0 times as large on 9 values (mark 50%). This missed our marks. In clamped AlScN it's 6 times. Films switch by nuclei and moving walls. That slope's relative changes, against those of coercive fields: the changes are 39% off; 12 of 14 go the right way. This met our marks."], "members": [{"member": "n = 0 (Al32Sc16N48)", "r²SCAN+rVV10": 81.8, "r²SCAN": 91.2, "PBEsol": 52.7, "LDA": 46.0, "HSE06": 80.3}, {"member": "n = 1 (Al28Sc16Hf3N48)", "r²SCAN+rVV10": 56.3, "r²SCAN": 64.7, "PBEsol": 31.0, "LDA": 25.4, "HSE06": 55.8}, {"member": "n = 2 (Al24Sc16Hf6N48)", "note": "No value, as the reversed state had 1 of its 24 columns turn back."}, {"member": "n = 3 (Al20Sc16Hf9N48)", "note": "No value, as the reversed state had 4 of its 24 columns turn back."}], "agreement": {"margin": 2.0, "all methods": {"on_each_member's_sign": {"agree": 2, "disagree": 0}, "on_each_pair's_order": {"agree": 1, "disagree": 0}}, "r²SCAN against r²SCAN+rVV10": {"on_each_member's_sign": {"agree": 2, "disagree": 0}, "on_each_pair's_order": {"agree": 1, "disagree": 0}, "mean_difference": 8.9, "mean_absolute_difference_as_percent_of_the_mean_size": 12.9, "mean_absolute_difference_in_changes_between_members_as_percent_of_their_mean_size": 3.9}, "PBEsol against r²SCAN+rVV10": {"on_each_member's_sign": {"agree": 2, "disagree": 0}, "on_each_pair's_order": {"agree": 1, "disagree": 0}, "mean_difference": -27.2, "mean_absolute_difference_as_percent_of_the_mean_size": 39.4, "mean_absolute_difference_in_changes_between_members_as_percent_of_their_mean_size": 14.9}, "LDA against r²SCAN+rVV10": {"on_each_member's_sign": {"agree": 2, "disagree": 0}, "on_each_pair's_order": {"agree": 1, "disagree": 0}, "mean_difference": -33.3, "mean_absolute_difference_as_percent_of_the_mean_size": 48.3, "mean_absolute_difference_in_changes_between_members_as_percent_of_their_mean_size": 19.2}, "HSE06 against r²SCAN+rVV10": {"on_each_member's_sign": {"agree": 2, "disagree": 0}, "on_each_pair's_order": {"agree": 1, "disagree": 0}, "mean_difference": -1.0, "mean_absolute_difference_as_percent_of_the_mean_size": 1.4, "mean_absolute_difference_in_changes_between_members_as_percent_of_their_mean_size": 3.9}}}, {"quantity": "the barrier on the lowest free path found, in meV per formula unit", "methods_and_checks": ["DFT, from structures that the learned potential PET-MAD proposed. Each semilocal functional has its own relaxations, and any other method is a single point on those of r²SCAN+rVV10. A barrier is its top over the starting state, so it leaves out the larger climb from any lower structure on the way. On a free path the rows of atoms needn't reverse in step, so its barrier depends on the cell's size. The main method is r²SCAN+rVV10. The other methods have only the saddle that is highest in the main one. Barriers have no measured values. The nearest checks against measurements follow, for r²SCAN+rVV10. The steepest slope of a uniform reversal's energy against its polarisation, in stress-free cells, against alloy films' coercive fields: 4.0 times as large on 9 values (mark 50%). This missed our marks. In clamped AlScN it's 6 times. Films switch by nuclei and moving walls. That slope's relative changes, against those of coercive fields: the changes are 39% off; 12 of 14 go the right way. This met our marks."], "members": [{"member": "n = 0 (Al32Sc16N48)", "r²SCAN+rVV10": 60.0, "r²SCAN": 58.1, "PBEsol": 56.9, "HSE06": 56.9}, {"member": "n = 1 (Al28Sc16Hf3N48)", "note": "Its own record lists a doubt. In LDA no saddle was found near the free path's top, so it has no value there.", "r²SCAN+rVV10": 39.6, "r²SCAN": 41.1, "PBEsol": 29.7, "HSE06": 37.6}, {"member": "n = 2 (Al24Sc16Hf6N48)", "note": "No value, for a reason that its own record gives."}, {"member": "n = 3 (Al20Sc16Hf9N48)", "note": "No value, for a reason that its own record gives."}]}, {"quantity": "the polarisation that reverses by the layered hexagonal structure, in μC/cm²", "methods_and_checks": ["DFT, from structures that the learned potential PET-MAD proposed. Each semilocal functional has its own relaxations, and any other method is a single point on those of r²SCAN+rVV10. The nearest checks against measurements follow, for r²SCAN+rVV10. The polarisation, against the remanent one of AlScN, AlBN, AlYN, AlGdN, GaScN and ZnMgO films: 7% off on 15 values (mark 10%); the changes are 37% off; 6 of 6 go the right way. This met our marks."], "members": [{"member": "n = 0 (Al32Sc16N48)", "r²SCAN+rVV10": 110.5, "r²SCAN": 111.3, "PBEsol": 108.4, "LDA": 108.6}, {"member": "n = 1 (Al28Sc16Hf3N48)", "r²SCAN+rVV10": 93.2, "r²SCAN": 94.9, "PBEsol": 88.5, "LDA": 86.8}, {"member": "n = 2 (Al24Sc16Hf6N48)", "note": "No value, as the reversed state had 1 of its 24 columns turn back."}, {"member": "n = 3 (Al20Sc16Hf9N48)", "note": "No value, as the reversed state had 4 of its 24 columns turn back."}], "agreement": {"margin": 0.3, "all methods": {"on_each_member's_sign": {"agree": 2, "disagree": 0}, "on_each_pair's_order": {"agree": 1, "disagree": 0}}, "r²SCAN against r²SCAN+rVV10": {"on_each_member's_sign": {"agree": 2, "disagree": 0}, "on_each_pair's_order": {"agree": 1, "disagree": 0}, "mean_difference": 1.25, "mean_absolute_difference_as_percent_of_the_mean_size": 1.2, "mean_absolute_difference_in_changes_between_members_as_percent_of_their_mean_size": 5.2}, "PBEsol against r²SCAN+rVV10": {"on_each_member's_sign": {"agree": 2, "disagree": 0}, "on_each_pair's_order": {"agree": 1, "disagree": 0}, "mean_difference": -3.4, "mean_absolute_difference_as_percent_of_the_mean_size": 3.3, "mean_absolute_difference_in_changes_between_members_as_percent_of_their_mean_size": 15.0}, "LDA against r²SCAN+rVV10": {"on_each_member's_sign": {"agree": 2, "disagree": 0}, "on_each_pair's_order": {"agree": 1, "disagree": 0}, "mean_difference": -4.15, "mean_absolute_difference_as_percent_of_the_mean_size": 4.1, "mean_absolute_difference_in_changes_between_members_as_percent_of_their_mean_size": 26.0}}}]}